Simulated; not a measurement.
{"formula": "LaAuO", "space_group": "R-3m", "property": "spin–orbit splittings at the band edges", "method": {"name": "r²SCAN with spin–orbit coupling", "program": "dft", "known_error": "In our tests on 11 semiconductors with no atom heavier than tellurium, r²SCAN's split-off energies were typically 5% under the measured ones (in Carrier and Wei, arXiv:cond-mat/0403409), while its gaps are usually too narrow, and its spin splittings have had only one test against measurement (Sakano et al., arXiv:1205.3005)."}, "notes": ["The bands, and so the gap, were made self-consistent with spin–orbit coupling, with no atom moved.", "The crystal has an inversion, which with time reversal keeps every level twofold, so no band's spins are split.", "Coordinates of k are in the reciprocal axes of the conventional cell."], "caution": "The crystal's structure or ground state is in some doubt; see the notes after the results.", "structure": {"cell": {"a": 4.087, "c": 26.454}, "sites": [["La", "6c", 0, 0, 0.1095], ["Au", "6c", 0, 0, 0.3613], ["O", "6c", 0, 0, 0.2001]], "relaxed_in": "r²SCAN", "starting_structure": "a calculated one from the Alexandria database"}, "values": {"r²SCAN_gap_without_the_coupling_eV": 0.82, "r²SCAN_gap_with_the_coupling_eV": 0.79, "valence_top_at": "near k = (0.04, 0.19, 0.13)", "conduction_bottom_at": "near k = (0.49, 0, 0.85)", "valence_spin_splitting_meV": 0, "valence_spin_splitting_coefficient_α_eV_Å": 0, "conduction_spin_splitting_meV": 0, "conduction_spin_splitting_coefficient_α_eV_Å": 0}, "ground_state": {"method": "r²SCAN", "program": "dft", "energy_above_hull_meV_per_atom": 70, "magnetic_order": "none"}, "notes_on_the_results": {"notes": ["Without the coupling, neither edge is a threefold level that lies clear of the other bands, so no split-off energy is given.", "The remaining notes are on the crystal's structure and ground state.", "The crystal lies 70 meV per atom above another structure of this formula, one from Alexandria in space group P4/nmm.", "In our tests on compounds of Rh, Ir, Pd, Pt or Au with oxygen or a halogen, so narrow a gap in r²SCAN was typically 45 to 65% narrower than HSE06's, which may itself be too wide."]}, "run_times": {"this_property": ["r²SCAN+SOC single point with band energies (6 atoms, 121 k-points, with a search for the band edges over many further k-points): 9 s on 16 vCPUs (AMD EPYC)."]}}